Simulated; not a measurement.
{"formula": "CoTaTe2", "space_group": "P3m1", "property": "phonon spectrum", "method": {"name": "harmonic phonons by finite displacements in r²SCAN+rVV10", "program": "The DFT code for the forces and phonopy 4.13 for the interpolation, with our own scripts for the force constants and sums", "known_error": "In our tests of r²SCAN on insulators without moments, the highest optical frequency at Γ, without any longitudinal shift, was typically 1.3% from the measured one (91 crystals) and the entropy at 298 K 1.2% (62), with nine in ten within about 6 and 4%, but one soft polar mode was 30% too low."}, "notes": ["The force constants are from frozen waves at 4 distinct wavevectors, on a superlattice that is at least 7 Å across.", "The LO–TO splitting is from Born charges and ε∞ found by perturbation theory with r²SCAN.", "The optical frequencies at Γ are without the shift of the longitudinal modes.", "The sums over the modes are given whether or not the crystal survives to each temperature, and leave out anharmonicity and thermal expansion.", "An instability between the calculated wavevectors could be missed, as could a weak one to a uniform strain.", "The Debye temperature is that of a Debye spectrum with the same mean frequency, and can lie far from the usual one, which rests on the sound waves.", "The dispersion's lines are in the reciprocal axes of the conventional cell, and run from Γ up to the wave that doubles the primitive cell. A point with * is interpolated, which is least sure for the lowest branches, and can make a real mode imaginary. At ζ = 0 the longitudinal modes have their shift for that direction. On a superlattice under 10 Å across, a low mode with * can be off by half or more, as one was in our test of HfVGe.", "The values leave out spin–orbit coupling.", "The remaining notes are on the crystal's structure and ground state.", "Without spin–orbit coupling, a narrow gap in r²SCAN+rVV10 of a compound of Sb, Te, Hg or Tl can be too wide as well as too narrow.", "With spin–orbit coupling a gap in r²SCAN+rVV10 is usually too narrow, so it needn't be nearer the real one than the gap without."], "caution": "Some of these results are doubtful; see the notes after them.", "structure": {"cell": {"a": 3.975, "c": 6.916}, "sites": [["Co", "1a", 0, 0, 0], ["Ta", "1b", "1/3", "2/3", 0.1212], ["Te", "1a", 0, 0, 0.364], ["Te", "1c", "2/3", "1/3", 0.831]], "relaxed_in": "r²SCAN+rVV10", "starting_structure": "a calculated one from the Alexandria database"}, "values": {"has_imaginary_modes": false, "highest_frequency_cm-1": 310, "optical_frequencies_at_gamma_cm-1": [98, 98, 155, 155, 159, 183, 258, 258, 298], "highest_longitudinal_frequency_at_gamma_cm-1": 310, "frequencies_at_zone_boundary_cm-1": {"A": [17, 17, 37, 98, 98, 154, 154, 154, 185, 258, 258, 310], "L": [82, 83, 111, 121, 126, 142, 144, 163, 187, 240, 261, 287], "M": [83, 88, 110, 120, 125, 140, 144, 162, 187, 240, 261, 290]}, "dispersion_cm-1": {"(ζ, 0, 0)": {"ζ = 0": [0, 0, 0, 98, 98, 155, 156, 159, 183, 258, 284, 298], "ζ = 1/8*": [21, 32, 51, 100, 105, 148, 153, 167, 181, 256, 283, 296], "ζ = 1/4*": [46, 59, 94, 104, 119, 141, 149, 169, 178, 250, 276, 292], "ζ = 3/8*": [73, 77, 108, 116, 127, 140, 145, 162, 183, 243, 266, 291], "ζ = 1/2": [83, 88, 110, 120, 125, 140, 144, 162, 187, 240, 261, 290]}, "(ζ, ζ, 0)": {"ζ = 0": [0, 0, 0, 98, 98, 155, 156, 159, 183, 258, 284, 298], "ζ = 1/6*": [54, 72, 99, 110, 121, 139, 149, 170, 175, 248, 275, 289], "ζ = 1/4*": [82, 99, 114, 121, 124, 136, 151, 161, 177, 246, 262, 284], "ζ = 1/3*": [92, 108, 117, 127, 129, 129, 152, 161, 173, 250, 253, 282], "ζ = 1/2": [83, 88, 110, 120, 125, 140, 144, 162, 187, 240, 261, 290]}, "(0, 0, ζ)": {"ζ = 0": [0, 0, 0, 98, 98, 155, 155, 160, 183, 258, 258, 310], "ζ = 1/8*": [6, 6, 14, 98, 98, 155, 155, 159, 184, 258, 258, 310], "ζ = 1/4*": [12, 12, 26, 98, 98, 155, 155, 157, 184, 258, 258, 310], "ζ = 3/8*": [15, 15, 34, 98, 98, 155, 155, 155, 185, 258, 258, 310], "ζ = 1/2": [17, 17, 37, 98, 98, 154, 154, 154, 185, 258, 258, 310]}}, "density_of_states": {"bin_width_cm-1": 20, "percent_of_modes": [0, 2, 3, 6, 8, 14, 13, 13, 12, 3, 0, 0, 10, 7, 8, 0]}, "mean_frequency_cm-1": 159, "mean_frequency_by_element_cm-1": {"Co": 242, "Ta": 139, "Te": 128}, "debye_temperature_of_the_mean_frequency_K": 306, "widest_gap_cm-1": 53, "branch_groups": [{"branches": 9, "range_cm-1": [0, 187], "kinetic_energy_percent": {"Te": 63, "Ta": 31}}, {"branches": 3, "range_cm-1": [240, 310], "kinetic_energy_percent": {"Co": 83}}], "zero_point_energy_meV_per_atom": 29.6, "vibrational_free_energy_meV_per_atom": {"50 K": 29, "100 K": 25, "200 K": 4, "298 K": -27, "600 K": -166, "1000 K": -410}, "vibrational_entropy_J_per_K_mol_atoms": {"50 K": 3.9, "100 K": 12.4, "200 K": 25.9, "298 K": 35.1, "600 K": 52.0, "1000 K": 64.6}, "isochoric_heat_capacity_J_per_K_mol_atoms": {"50 K": 7.9, "100 K": 16.4, "200 K": 22.1, "298 K": 23.6, "600 K": 24.6, "1000 K": 24.8}, "isochoric_specific_heat_at_298_K_J_per_g_K": 0.19, "mean_on_site_force_constant_N_per_m": {"Co": 217, "Ta": 237, "Te": 140}, "rms_displacement_along_one_axis_at_298_K_Å": {"Co": 0.076, "Ta": 0.074, "Te": 0.082}, "rms_displacement_along_one_axis_at_0_K_Å": {"Co": 0.038, "Ta": 0.029, "Te": 0.035}, "rms_displacement_by_axis_at_298_K_Å": {"Co": {"c": 0.085, "perpendicular to c": 0.071}, "Ta": {"c": 0.088, "perpendicular to c": 0.066}, "Te": {"c": 0.085, "perpendicular to c": 0.081}}}, "ground_state": {"method": "r²SCAN+rVV10", "program": "dft", "energy_above_hull_meV_per_atom": 0, "magnetic_order": "none"}, "notes_on_the_results": {"notes": ["The zone's boundary is listed only where a wave doubles the cell. The softest mode there has 51% of its kinetic energy on Te, 37% on Ta and 12% on Co, and moves the atoms mostly perpendicular to c.", "The displacements are rough, since they rest on long waves that slide layers, chains or molecules past one another."]}, "run_times": {"this_property": ["r²SCAN+rVV10 single point, 29 runs: from 6 s (4 atoms, 648 k-points) to 41 s (8 atoms, 324 k-points) on 16 vCPUs, summing to 12 min.", "r²SCAN DFPT permittivity and Born charges with their ground state (4 atoms, 288 k-points, 576-point k-mesh for the density and further k-points of its own for the field's response): 85 s on 4 vCPUs (Intel Xeon).", "phonopy, phonon spectrum and thermal properties from given force constants (4 atoms): 2 s on 4 vCPUs (Intel Xeon).", "phonopy, phonon density of states from given force constants (4 atoms): 2 s on 4 vCPUs (Intel Xeon).", "phonopy, phonon dispersion from given force constants (4 atoms): 1 s on 4 vCPUs (Intel Xeon).", "Together these used 3.2 vCPU-hours."]}}